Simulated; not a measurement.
{"formula": "CuPO3F", "space_group": "P-1", "property": "band gap", "method": {"name": "HSE06, without phonons or spin–orbit coupling", "program": "dft", "known_error": "In our tests on nine magnetic oxides of copper, HSE06's gap was always wider than the measured one, by 1.4 eV on average."}, "notes": ["Whether the gap is direct is judged in the zone of the magnetic cell, which is twice as large as the crystal's primitive cell and folds its bands.", "Excitations within a partly filled d shell can absorb light far below this gap.", "The remaining notes are on the crystal's structure and ground state.", "r²SCAN can choose the wrong magnetic order, or give one to a crystal that really has none."], "structure": {"cell": {"a": 6.141, "b": 9.311, "c": 9.939, "alpha": 62.41, "beta": 73.97, "gamma": 73.97}, "sites": [["Cu", "2i", 0.0047, 0.391, 0.189], ["Cu", "2i", 0.2164, 0.9137, 0.7206], ["Cu", "2i", 0.4384, 0.8418, 0.9895], ["P", "2i", 0.0767, 0.2151, 0.948], ["P", "2i", 0.2729, 0.0269, 0.358], ["P", "2i", 0.45, 0.4601, 0.2367], ["O", "2i", 0.0729, 0.1432, 0.2734], ["O", "2i", 0.0709, 0.3808, 0.9391], ["O", "2i", 0.1366, 0.8606, 0.9453], ["O", "2i", 0.2621, 0.0383, 0.5045], ["O", "2i", 0.2969, 0.0967, 0.9942], ["O", "2i", 0.3076, 0.6428, 0.7604], ["O", "2i", 0.3152, 0.3988, 0.1729], ["O", "2i", 0.4359, 0.6431, 0.1722], ["O", "2i", 0.4956, 0.9501, 0.7511], ["F", "2i", 0.0635, 0.2327, 0.7877], ["F", "2i", 0.2387, 0.8536, 0.3931], ["F", "2i", 0.3401, 0.4104, 0.4103]], "relaxed_in": "r²SCAN", "starting_structure": "a calculated one from the Materials Cloud three-dimensional crystals database, as copied in the data set Massive Atomic Diversity"}, "values": {"band_gap_eV": 3.93, "gap_type": "indirect, but nearly direct", "least_direct_gap_eV": 3.95, "sizes_of_the_largest_moments_within_atomic_spheres_μB": {"Cu": 0.8}}, "ground_state": {"method": "r²SCAN", "program": "dft", "energy_above_hull_meV_per_atom": 0, "band_gap_eV": 1.43, "magnetic_order": "antiferromagnetic"}, "run_times": {"this_property": ["HSE06 single point with band energies (72 atoms, 8 k-points, bands at 3 k-points, spin-polarised): 2.4 min on 32 vCPUs (AMD EPYC)."]}}